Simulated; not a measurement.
{"formula": "Y2ScRu5B2", "space_group": "P4/mbm", "property": "electric field gradients and quadrupole couplings", "method": {"name": "r²SCAN", "program": "dft", "known_error": "In our tests on 74 crystals, 83 quadrupole couplings of various elements lay typically 10% from the measured ones, and within 25% four times in five, though small ones can be far off."}, "notes": ["The gradients are for atoms at rest. Vzz is the tensor's principal value of largest size. A coupling is the size of eQVzz/h, for the isotope's tabulated quadrupole moment Q (Stone, IAEA, INDC(NDS)-0833, 2021). A site's number counts its element's sites in the structure's order."], "caution": "Some of these results are doubtful; see the notes after them.", "values": {"sites": {"Y": {"Vzz_1e21_V_per_m2": 9.97, "asymmetry": 0.27}, "Sc": {"Vzz_1e21_V_per_m2": -2.59, "asymmetry": 0.0, "isotope": "45Sc", "quadrupole_coupling_size_MHz": 13.8, "highest_NQR_line_MHz": 2.95}, "Ru1": {"Vzz_1e21_V_per_m2": -9.85, "asymmetry": 0.68, "isotope": "101Ru", "quadrupole_coupling_size_MHz": 110, "highest_NQR_line_MHz": 30.6}, "Ru2": {"Vzz_1e21_V_per_m2": 3.81, "asymmetry": 0.77, "isotope": "101Ru", "quadrupole_coupling_size_MHz": 42.4, "highest_NQR_line_MHz": 11.6}, "B": {"Vzz_1e21_V_per_m2": 0.12, "asymmetry": 0.11, "Vzz_axis": "at right angles to c", "isotope": "11B", "quadrupole_coupling_size_MHz": 0.122, "highest_NQR_line_MHz": 0.061}}}, "structure": {"cell": {"a": 9.687, "c": 3.128}, "sites": [["Y", "4g", 0.1757, 0.6757, 0], ["Sc", "2a", 0, 0, 0], ["Ru", "2c", 0, 0.5, 0.5], ["Ru", "8j", 0.0704, 0.2232, 0.5], ["B", "4g", 0.3779, 0.8779, 0]], "relaxed_in": "r²SCAN", "starting_structure": "a calculated one from the Alexandria database"}, "ground_state": {"method": "r²SCAN", "program": "dft", "energy_above_hull_meV_per_atom": 66, "magnetic_order": "none"}, "notes_on_the_results": {"notes": ["At B, a coarser mesh of k-points changes the gradient by 10%.", "Among the atoms of B, Vzz lies along 2 different directions.", "By Löwdin's projections, B's p orbital along the axis of Vzz holds 0.84 electrons, and the two across it 0.83 each on average. These counts move charge from anions to cations, so they compare only between sites with like neighbours, and to about 0.03 electron. In our tests an imbalance of under 0.2 electron followed the gradient poorly.", "At Y, Sc, Ru1 and Ru2, a coarser mesh of k-points may change the gradient by up to a quarter, or by 0.04 × 10²¹ V/m² where it is small."]}, "run_times": {"this_property": ["r²SCAN single point with electric field gradients, 2 runs (20 atoms): 13 s (288 k-points) and 60 s (640 k-points) on 16 vCPUs (Intel Xeon).", "r²SCAN single point (20 atoms, 288 k-points): 18 s on 16 vCPUs (Intel Xeon).", "Together these used 24 vCPU-minutes."]}}